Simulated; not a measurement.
{"formula": "Ca3YMn3O3(BO3)4", "space_group": "Pm", "property": "relaxed structure and formation energy", "method": {"name": "r²SCAN+U (U = 1.7 eV on Mn)", "program": "dft", "known_error": "On oxides and halides with a U in our tests, it missed measured formation enthalpies by 0.03 eV per atom and volumes by 1% on average. Its competing phases and elements may have used any of our builds. Put on one zero, their energies agreed within 0.13 meV per atom in nine of ten, but about one magnetic run in fifty ended in another state."}, "notes": ["The hull is built from a list of measured and predicted phases of these elements, in the same method. Most of those were relaxed by a learned potential and then loosely by DFT, which in a few left the potential's cell as it was.", "The energies of the metals with a U, and of O₂, F₂ and Cl₂, each have a shift that is fitted to measured formation enthalpies.", "A label such as Ca1 counts that element's sites, in the structure's order.", "Our list of phases has no other structure of this formula, so none was compared.", "The relaxed crystal is itself among the listed phases, one from the Materials Project.", "In our tests on oxides, the gap in r²SCAN with a U missed measured ones by 0.5 eV on average, and was about as often too wide as too narrow.", "r²SCAN+U can choose the wrong magnetic order, or give one to a crystal that really has none."], "caution": "Some of these results are doubtful; see the notes after them.", "structure": {"cell": {"a": 10.54, "b": 5.96, "c": 10.521, "beta": 119.67}, "sites": [["Ca", "1a", 0, 0, 0], ["Ca", "1a", 0.0443, 0, 0.491], ["Ca", "1a", 0.1991, 0, 0.8439], ["Ca", "1a", 0.5494, 0, 0.0338], ["Ca", "1b", 0.1246, 0.5, 0.2845], ["Ca", "1b", 0.714, 0.5, 0.9148], ["Y", "1b", 0.5293, 0.5, 0.5076], ["Y", "1b", 0.7557, 0.5, 0.3288], ["Mn", "2c", 0.3628, 0.2522, 0.6711], ["Mn", "2c", 0.369, 0.2518, 0.1753], ["Mn", "2c", 0.8663, 0.251, 0.6775], ["B", "1a", 0.3235, 0, 0.3955], ["B", "1a", 0.6294, 0, 0.7167], ["B", "1a", 0.6516, 0, 0.4026], ["B", "1b", 0.0862, 0.5, 0.9456], ["B", "1b", 0.0972, 0.5, 0.6266], ["B", "1b", 0.4102, 0.5, 0.9512], ["B", "2c", 0.8606, 0.2557, 0.1791], ["O", "1a", 0.2507, 0, 0.0873], ["O", "1a", 0.2625, 0, 0.4834], ["O", "1a", 0.3882, 0, 0.7872], ["O", "1a", 0.553, 0, 0.2571], ["O", "1a", 0.7772, 0, 0.7717], ["O", "1a", 0.9597, 0, 0.6552], ["O", "1b", 0.1856, 0.5, 0.0935], ["O", "1b", 0.3354, 0.5, 0.5468], ["O", "1b", 0.4611, 0.5, 0.8532], ["O", "1b", 0.4983, 0.5, 0.2721], ["O", "1b", 0.7654, 0.5, 0.6981], ["O", "1b", 0.9475, 0.5, 0.5742], ["O", "2c", 0.0374, 0.2984, 0.8717], ["O", "2c", 0.1702, 0.2984, 0.6536], ["O", "2c", 0.3541, 0.2054, 0.3525], ["O", "2c", 0.3837, 0.2978, -0.001], ["O", "2c", 0.5571, 0.2052, 0.6894], ["O", "2c", 0.7007, 0.2065, 0.4738], ["O", "2c", 0.712, 0.2758, 0.1166], ["O", "2c", 0.9274, 0.2653, 0.0974], ["O", "2c", 0.939, 0.2729, 0.3288]], "relaxed_in": "r²SCAN+U (U = 1.7 eV on Mn)", "before_relaxation": {"source": "a calculated one from the Materials Project", "space_group": "Pm", "cell": {"a": 10.644, "b": 6.036, "c": 10.65, "beta": 119.67}, "sites": [["Ca", "1a", 0, 0, 0], ["Ca", "1a", 0.0434, 0, 0.4887], ["Ca", "1a", 0.1984, 0, 0.8432], ["Ca", "1a", 0.552, 0, 0.0376], ["Ca", "1b", 0.1279, 0.5, 0.285], ["Ca", "1b", 0.7139, 0.5, 0.9116], ["Y", "1b", 0.53, 0.5, 0.5082], ["Y", "1b", 0.7594, 0.5, 0.3269], ["Mn", "2c", 0.3637, 0.2524, 0.674], ["Mn", "2c", 0.3679, 0.252, 0.1755], ["Mn", "2c", 0.8653, 0.2509, 0.6773], ["B", "1a", 0.3177, 0, 0.3932], ["B", "1a", 0.6308, 0, 0.7221], ["B", "1a", 0.6506, 0, 0.4054], ["B", "1b", 0.0858, 0.5, 0.9436], ["B", "1b", 0.0964, 0.5, 0.6247], ["B", "1b", 0.4128, 0.5, 0.9545], ["B", "2c", 0.8629, 0.2576, 0.1775], ["O", "1a", 0.2493, 0, 0.0841], ["O", "1a", 0.2615, 0, 0.4844], ["O", "1a", 0.388, 0, 0.7912], ["O", "1a", 0.5543, 0, 0.2601], ["O", "1a", 0.7777, 0, 0.7752], ["O", "1a", 0.9595, 0, 0.6536], ["O", "1b", 0.1852, 0.5, 0.0906], ["O", "1b", 0.3387, 0.5, 0.5491], ["O", "1b", 0.4616, 0.5, 0.8556], ["O", "1b", 0.498, 0.5, 0.2753], ["O", "1b", 0.7638, 0.5, 0.6989], ["O", "1b", 0.9465, 0.5, 0.5706], ["O", "2c", 0.0375, 0.2991, 0.8708], ["O", "2c", 0.1686, 0.2992, 0.6522], ["O", "2c", 0.346, 0.2049, 0.3491], ["O", "2c", 0.3875, 0.2986, 0.002], ["O", "2c", 0.5593, 0.2044, 0.6955], ["O", "2c", 0.698, 0.2055, 0.476], ["O", "2c", 0.7146, 0.2758, 0.12], ["O", "2c", 0.9251, 0.267, 0.0927], ["O", "2c", 0.9443, 0.2743, 0.3265]]}}, "values": {"formation_energy_eV_per_atom": -2.877, "energy_above_hull_meV_per_atom": 17, "band_gap_eV": 1.62, "gap_is_direct": false, "least_direct_gap_eV": 1.75, "density_g_per_cm3": 3.8, "volume_Å3_per_atom": 11.04, "magnetic_order": "ferromagnetic", "kind_of_order_is_decided_in_this_method": true, "net_moment_μB_per_formula_unit": 12.0, "dimensions_of_bonding": 3, "is_polar": true, "nearest_neighbours_Å": {"B–O": 1.36, "Mn–O": 1.87, "Ca–O": 2.22, "Y–O": 2.28}, "neighbours": {"Ca1, Ca2 and Ca4": "6 O at 2.22 to 2.39 Å", "Ca3": "9 O at 2.31 to 2.58 Å [CaO₉ tricapped trigonal prism]", "Ca5 and Ca6": "8 O at 2.39 to 2.78 Å", "Y1": "9 O at 2.28 to 2.66 Å", "Y2": "8 O at 2.36 to 2.57 Å", "Mn1, Mn2 and Mn3": "6 O (4 at 1.87 to 2.00 and 2 at 2.23 to 2.28 Å) [MnO₆ octahedron, uneven bonds, angles 83 to 97°]", "B1, B2, B3, B4, B5, B6 and B7": "3 O at 1.36 to 1.40 Å", "O1, O3 and O6": "2 Mn at 1.87 to 1.88 Å (106 to 107° apart) and 2 Ca at 2.29 to 2.35 Å", "O2, O4, O5, O7 and O9": "1 B at 1.36 to 1.38 Å, 2 Mn at 2.23 to 2.28 Å and 1 Ca at 2.33 to 2.41 Å", "O8 and O11": "2 Mn at 1.90 Å (102 to 103° apart), 1 Y at 2.28 to 2.30 Å and 1 Ca at 2.55 to 2.59 Å", "O10": "2 Mn at 1.93 Å (100° apart) and 2 Y at 2.33 and 2.47 Å", "O12": "1 B at 1.39 Å, 2 Mn at 2.24 Å and 1 Y at 2.36 Å", "O13, O14 and O16": "1 B at 1.38 to 1.39 Å, 1 Mn at 1.96 to 1.97 Å (B–O–Mn 126 to 127°) and 2 Ca at 2.37 to 2.58 Å", "O15 and O17": "1 B at 1.39 to 1.40 Å, 1 Mn at 1.97 to 1.98 Å (B–O–Mn 125°), 1 Y at 2.48 to 2.51 Å and 1 Ca at 2.75 to 2.78 Å", "O18": "1 B at 1.40 Å, 1 Mn at 2.00 Å (B–O–Mn 126°) and 2 Y at 2.57 and 2.66 Å", "O19 and O21": "1 B at 1.37 Å, 2 Ca (1 at 2.22 and 1 at 2.52 to 2.60 Å) and 1 Y at 2.36 to 2.44 Å", "O20": "1 B at 1.36 Å and 3 Ca (1 at 2.22, 1 at 2.47 and 1 at 2.54 Å)"}, "shortest_distances_of_other_pairs_Å": {"Y–B": 2.75, "Ca–B": 2.83, "Mn–Mn": 2.95, "Ca–Ca": 3.21, "Ca–Mn": 3.29, "Y–Mn": 3.35, "Y–Y": 3.7, "Ca–Y": 3.71}, "lowest_mixture_of_other_formulas": [{"formula": "CaMnO(BO3)", "space_group": "Pnma", "share_of_atoms": 0.808, "formation_energy_eV_per_atom": -2.758, "structure_is_by_analogy": true}, {"formula": "YBO3", "space_group": "Cmcm", "share_of_atoms": 0.192, "formation_energy_eV_per_atom": -3.466, "structure_is_from": "the Materials Project"}], "energy_above_that_mixture_meV_per_atom": 17}, "notes_on_the_results": {"notes": ["DFT reaches this structure both by itself and after a learned potential has taken the relaxation's first steps. No distortion of lower symmetry was looked for, except any that an order of spins or orbitals brings, so the crystal may be unstable against one.", "Through its 6 to 9 O, each Ca shares faces with 0 to 3 Ca and 0 to 1 Y, edges with 0 to 1 Ca, 0 to 1 Y, 2 to 6 Mn and 0 to 2 B, and corners with 0 to 4 Ca, 0 to 2 Y, 0 to 2 Mn and 3 to 6 B. Through its 9 O, Y1 shares faces with 2 Ca and 1 Y, edges with 6 Mn, and corners with 6 B. Through its 8 O, Y2 shares a face with 1 Y, edges with 2 Ca, 2 Mn and 2 B, and corners with 4 Ca, 2 Mn and 3 B. Through its 6 O, Mn1 shares edges with 3 Ca, 1 Y and 2 Mn, and corners with 2 Ca and 4 B. Through its 6 O, Mn2 shares edges with 3 Ca, 1 Y and 2 Mn, and corners with 1 Ca, 1 Y and 4 B. Through its 6 O, Mn3 shares edges with 2 Ca, 2 Y and 2 Mn, and corners with 2 Ca and 4 B. Through its 3 O, each B shares edges with 0 to 2 Ca and 0 to 1 Y, and corners with 1 to 5 Ca, 0 to 4 Y and 0 to 4 Mn.", "The formation energy is relative to fcc Ca, hcp Y (ferromagnetic in r²SCAN, unlike the real metal; the moments lower that metal by about 40 meV per Y atom), Mn's fitted energy, α-rhombohedral B and O₂'s fitted energy.", "Occupations of the d shells' natural orbitals, out of 1 for each spin, with U = 1.7 eV on Mn: Mn1, majority 1.00 × 2, 0.99, 0.98, 0.46 and minority 0.25, 0.14, 0.09, 0.07, 0.05; Mn2, majority 1.00 × 2, 0.99, 0.98, 0.46 and minority 0.25, 0.14, 0.08, 0.06, 0.05; Mn3, majority 1.00 × 2, 0.99 × 2, 0.46 and minority 0.25, 0.14, 0.09, 0.07, 0.05.", "The electrons with a U may settle in several states, and this is the lowest that a search found in this cell.", "The band gap is indirect, from the zone-boundary point k = (0.5, 0, 0) to a point near k = (0.59, 0.5, −0.3). Both edges of the gap belong to the majority spin. The least direct gap within one spin lies at the zone-boundary point k = (0.5, 0, −0.5). Here k is in the reciprocal axes of the conventional cell."]}, "run_times": {"relaxation_and_ground_state": ["The learned potential PET-OMat, first guess at the structure, which DFT may not use (52 atoms): 13 s on 4 vCPUs (Intel Xeon).", "r²SCAN+U single point, 43 runs (spin-polarised): from 17 s (52 atoms, 12 k-points, light settings) to 4.9 min (104 atoms, 40 k-points) on 16 vCPUs, summing to 42 min.", "r²SCAN+U single point, 11 runs (spin-polarised): from 44 s (52 atoms, 12 k-points, light settings) to 8.2 min (104 atoms, 6 k-points, light settings) on 4 vCPUs, summing to 24 min.", "r²SCAN+U single point, 5 runs (104 atoms, spin-polarised, light settings): from 4 s (6 k-points) to 5 s (8 k-points) on one H100 GPU, summing to 23 s.", "r²SCAN+U search for the lowest filling of the orbitals, 2 runs (52 atoms, 9 k-points, spin-polarised, light settings): 1.8 to 2.0 min each on 4 vCPUs.", "r²SCAN+U search for the lowest filling of the orbitals (52 atoms, 9 k-points, spin-polarised, light settings): 28 s on 16 vCPUs (AMD EPYC).", "r²SCAN+U relaxation, 2 runs (spin-polarised): 72 s (52 atoms, 24 k-points, 7 steps) and 2.2 min (104 atoms, 12 k-points, 5 steps) on 16 vCPUs (AMD EPYC).", "r²SCAN+U relaxation (52 atoms, 12 k-points, spin-polarised, 5 steps): 2.6 min on 4 vCPUs (Intel Xeon Platinum 8488C).", "r²SCAN+U relaxation (104 atoms, 12 k-points, spin-polarised, 5 steps): 8 s on one H100 GPU.", "r²SCAN+U single point with band energies (52 atoms, 80 k-points, bands at 37 k-points, spin-polarised): 2.4 min on 16 vCPUs (AMD EPYC).", "r²SCAN+U single point with band energies (52 atoms, 80 k-points, bands at 41 k-points, spin-polarised): 8 s on one H100 GPU.", "Together these used 15 vCPU-hours and 38 s of an H100."]}}